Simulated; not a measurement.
{"formula": "NiCoAs2S2", "space_group": "P2_1", "property": "orbital make-up of the electronic states", "method": {"name": "r²SCAN, with Löwdin's projections of the states", "program": "our DFT code", "known_error": "In our tests on 61 crystals, our DFT code and VASP agreed within 0.05 eV on a centre and 1 point on a share nine times in ten, but another choice of orbitals often changes a share by 10 to 60% of itself, and typically moves a centre by 0.1 eV, or by 0.3 for an early metal's d and 0.7 for a metal's p."}, "notes": ["Our DFT code projects the states on free atoms' orbitals, made orthogonal by Löwdin's method, and our own script averages over energy, so counts and shares are approximate.", "A shell's centre is the mean energy of the middle 80% of its filled states, over all its element's atoms, and its marks are the means around their 10% and 90% points. Its count includes its share of the bonds, so a formally empty shell has one too.", "Energies are from the Fermi level, and states are counted down to −12 eV, or −17 for As 4s, As 4p and S 3p. A shell may have gaps between its marks, so its centre is a mean and needn't be a level. Weight in a distant band can pull a mark far out, and the centre too.", "Densities of states are of both spins, and are converged to about 5%, except beside narrow peaks and in dips. Those at the Fermi level are averaged over about 0.1 eV, so beside a steep edge they take in its tail.", "The rest of the states lies in shells that aren't named, such as most elements' outer s, or in no orbital, as between the atoms. Most metals' empty p shells aren't projected on, so their neighbours' counts and shares take in part of that weight.", "The remaining notes are on the crystal's structure and ground state.", "r²SCAN can give a metal moments that are too large, or that the real one lacks, and can choose the wrong order."], "structure": {"cell": {"a": 5.633, "b": 5.637, "c": 5.629, "beta": 90.04}, "sites": [["Ni", "2a", 0.0061, 0, 0.2437], ["Co", "2a", 0.4953, 0.9885, 0.7443], ["As", "2a", 0.1238, 0.6103, 0.366], ["As", "2a", 0.3858, 0.3721, 0.8716], ["S", "2a", 0.1209, 0.8813, 0.8622], ["S", "2a", 0.3891, 0.1124, 0.3692]], "relaxed_in": "r²SCAN", "starting_structure": "a calculated one from the Materials Project"}, "values": {"filled_shells": {"Ni 3d": {"electrons_per_atom": 8.7, "centre_eV": -2.8, "lower_mark_eV": -4.7, "upper_mark_eV": -1.8}, "Co 3d": {"electrons_per_atom": 7.8, "centre_eV": -2.13, "lower_mark_eV": -4.5, "upper_mark_eV": -1.2}, "As 4s": {"electrons_per_atom": 1.8, "centre_eV": -11.2, "lower_mark_eV": -14.9, "upper_mark_eV": -5.7}, "As 4p": {"electrons_per_atom": 3.3, "centre_eV": -4.12, "lower_mark_eV": -9.0, "upper_mark_eV": -1.5}, "S 3p": {"electrons_per_atom": 4.5, "centre_eV": -4.77, "lower_mark_eV": -8.0, "upper_mark_eV": -1.8}}, "states_at_the_fermi_level_per_eV_per_atom": 0.21, "mean_states_per_eV_per_atom_in_ranges_from_the_fermi_level": {"−1.5 to 0 eV": 0.42, "−0.3 to 0 eV": 0.31, "0 to 0.3 eV": 0.13, "0 to 1.5 eV": 0.39}, "shares_at_the_fermi_level_percent": {"Co 3d": 25, "S 3p": 25, "Ni 3d": 21, "As 4p": 18, "As 4s": 6, "the rest": 4}, "states_at_the_fermi_level_per_eV_per_atom_of_its_element": {"Ni 3d": 0.26, "Co 3d": 0.31, "As 4s": 0.035, "As 4p": 0.11, "S 3p": 0.16}}, "ground_state": {"method": "r²SCAN", "program": "our DFT code", "energy_above_hull_meV_per_atom": 14, "magnetic_order": "ferromagnetic"}, "notes_on_the_results": {"notes": ["Within 1.5 eV of the Fermi level the density of states, per eV and atom and averaged over about 0.1 eV, is highest (1.37) at the lower end of that range. Within 1.5 eV of the Fermi level it is lowest (0.032) at −0.80 eV."]}, "run_times": {"this_property": ["Our DFT code, r²SCAN single point with density of states (12 atoms, 7×7×7 k-mesh, 12×12×12 k-mesh for the density of states, spin-polarised): 3.8 min on 16 vCPUs (AMD EPYC)."]}}